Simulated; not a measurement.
{"material": "amorphous Hf₀.₇Al₀.₃O₁.₃₅N₀.₃₄ on GaN", "family": "amorphous insulators on GaN and silicon carbide", "design": {"channel": "GaN", "host": "Hf", "guest": "Al", "share": 0.3, "nitrogen": 0.2}, "what": "one periodic stack of amorphous Hf₀.₇Al₀.₃O₁.₃₅N₀.₃₄ and GaN(0001), with two interfaces", "formula": "Al13Ga120Hf30H18N137O63", "method": "Quenched from the melt with the learned potential PET-MAD, and partly relaxed in r²SCAN with the channel's inner planes held. The barriers use this stack's line-up, HSE06 edges for the channel, and dielectric-dependent PBE0 edges for the vibrating glass. The channel is two mirrored halves, whose backs are capped with hydrogen and face each other across a gap.", "check_against_measurements": {"summary": "Barriers for holes were compared with 18 photoemission values from three groups, mostly of simple oxides on GaN. A change of insulator within one group's values was 0.63 eV off, against 1.03 eV for predicting no change, but among the metal oxides alone it was hardly better than predicting no change. Barriers for electrons failed the same check (1.6 eV off, no better than no change), and oxynitrides, the interface's own dipole and the other properties are unchecked.", "properties": {"barrier for holes": {"bar": "missed, with an error in a change of 0.63 eV, where 0.5 was allowed and predicting no change gives 1.03", "least_change_taken_as_resolved": "0.65 eV"}}, "failed": {"barrier for electrons": "an error in a change of 1.63 eV, against a bar of 0.50 and 1.60 for predicting no change"}}, "known_limit": "Against 12 measured cases on GaN and SiC, ten of this method's conduction edges were within about 0.8 eV, as often high as low. MgO's was about 3 eV too low, and that of an oxide of Al and Ti 1.5 eV too high. So a change in the barrier for electrons between insulators was no better than predicting none.", "caveats": ["By our own rule, a cell is partly crystallised if its cations' strongest Bragg peak is over half a perfect crystal's. Glassy ones have 0.15 to 0.4 of it, and some lie between.", "The hybrid's gaps of these glasses can miss those of real films by about 2 eV either way. Silica's is 9.9 eV against a measured 8.9 (Afanas'ev and Stesmans, 2000), and MgO's barriers on GaN are 2.3 eV for holes and 0.1 for electrons, against a measured 1.2 and 2.8 (Supardan and colleagues, 2019)."], "against_photoemission": "This very pair wasn't compared. In the check's HfO₂ on GaN, the barrier for holes is 0.31 eV above the median of 2 series of measurements (whose values span 1.3 eV). Nitrogen moves the valence edge, and this design may miss by another amount.", "quench_ps": 13.8, "partly_crystallised": false, "strongest_bragg_peak_of_the_cations": 0.26, "barriers_ev": {"electrons": 1.727, "holes": 0.015}, "r2scan_gap_at_one_k_point_ev": 1.516, "largest_force_left_ev_angstrom": 0.051, "structure_from_learned_potential": {"lattice_angstrom": [[9.567, 5.524, 0.0], [-9.567, 5.524, 0.0], [0.0, 0.0, 44.978]], "sites_fractional": [["Ga", 0.9987, 0.4963, 0.6167], ["Ga", 0.1679, 0.8355, 0.6212], ["Ga", 0.0055, 0.0003, 0.624], ["Ga", 0.1725, 0.3286, 0.6246], ["Ga", 0.33, 0.6584, 0.6243], ["Ga", 0.337, 0.1617, 0.6255], ["Ga", 0.5014, 0.4996, 0.624], ["Ga", 0.6719, 0.8302, 0.6237], ["Ga", 0.4987, 0.9946, 0.6239], ["Ga", 0.6701, 0.3244, 0.6258], ["Ga", 0.8375, 0.6645, 0.623], ["Ga", 0.83, 0.1602, 0.6243], ["N", 0.1666, 0.6651, 0.6092], ["N", 0.3366, 0.9989, 0.6086], ["N", 0.172, 0.1645, 0.6096], ["N", 0.3336, 0.4956, 0.6091], ["N", 0.4995, 0.8261, 0.6113], ["N", 0.5037, 0.3313, 0.6119], ["N", 0.6688, 0.6625, 0.6092], ["N", 0.8376, 0.9984, 0.6093], ["N", 0.6653, 0.1582, 0.6088], ["N", 0.8322, 0.495, 0.6082], ["N", 0.0001, 0.8331, 0.6087], ["N", 0.0022, 0.3287, 0.6115], ["Ga", 0.1682, 0.6679, 0.5651], ["Ga", 0.3345, 0.0011, 0.5657], ["Ga", 0.1678, 0.1661, 0.5663], ["Ga", 0.3336, 0.4993, 0.566], ["Ga", 0.5004, 0.8328, 0.5668], ["Ga", 0.5004, 0.3329, 0.5672], ["Ga", 0.6665, 0.6661, 0.566], ["Ga", 0.834, 0.9995, 0.5662], ["Ga", 0.6661, 0.1657, 0.5661], ["Ga", 0.8313, 0.4992, 0.565], ["Ga", 0.9995, 0.8338, 0.5656], ["Ga", 0.0001, 0.3304, 0.5658], ["N", 0.0, 0.5, 0.5518], ["N", 0.1667, 0.8333, 0.5518], ["N", 0.0, 0.0, 0.5518], ["N", 0.1667, 0.3333, 0.5518], ["N", 0.3333, 0.6667, 0.5518], ["N", 0.3333, 0.1667, 0.5518], ["N", 0.5, 0.5, 0.5518], ["N", 0.6667, 0.8333, 0.5518], ["N", 0.5, 0.0, 0.5518], ["N", 0.6667, 0.3333, 0.5518], ["N", 0.8333, 0.6667, 0.5518], ["N", 0.8333, 0.1667, 0.5518], ["Ga", 0.0, 0.5, 0.5083], ["Ga", 0.1667, 0.8333, 0.5083], ["Ga", 0.0, 0.0, 0.5083], ["Ga", 0.1667, 0.3333, 0.5083], ["Ga", 0.3333, 0.6667, 0.5083], ["Ga", 0.3333, 0.1667, 0.5083], ["Ga", 0.5, 0.5, 0.5083], ["Ga", 0.6667, 0.8333, 0.5083], ["Ga", 0.5, 0.0, 0.5083], ["Ga", 0.6667, 0.3333, 0.5083], ["Ga", 0.8333, 0.6667, 0.5083], ["Ga", 0.8333, 0.1667, 0.5083], ["N", 0.1667, 0.6667, 0.4941], ["N", 0.3333, 1.0, 0.4941], ["N", 0.1667, 0.1667, 0.4941], ["N", 0.3333, 0.5, 0.4941], ["N", 0.5, 0.8333, 0.4941], ["N", 0.5, 0.3333, 0.4941], ["N", 0.6667, 0.6667, 0.4941], ["N", 0.8333, 1.0, 0.4941], ["N", 0.6667, 0.1667, 0.4941], ["N", 0.8333, 0.5, 0.4941], ["N", 0.0, 0.8333, 0.4941], ["N", 1.0, 0.3333, 0.4941], ["Ga", 0.1667, 0.6667, 0.4506], ["Ga", 0.3333, 1.0, 0.4506], ["Ga", 0.1667, 0.1667, 0.4506], ["Ga", 0.3333, 0.5, 0.4506], ["Ga", 0.5, 0.8333, 0.4506], ["Ga", 0.5, 0.3333, 0.4506], ["Ga", 0.6667, 0.6667, 0.4506], ["Ga", 0.8333, 1.0, 0.4506], ["Ga", 0.6667, 0.1667, 0.4506], ["Ga", 0.8333, 0.5, 0.4506], ["Ga", 0.0, 0.8333, 0.4506], ["Ga", 1.0, 0.3333, 0.4506], ["N", 0.0, 0.5, 0.4363], ["N", 0.1667, 0.8333, 0.4363], ["N", 0.0, 0.0, 0.4363], ["N", 0.1667, 0.3333, 0.4363], ["N", 0.3333, 0.6667, 0.4363], ["N", 0.3333, 0.1667, 0.4363], ["N", 0.5, 0.5, 0.4363], ["N", 0.6667, 0.8333, 0.4363], ["N", 0.5, 0.0, 0.4363], ["N", 0.6667, 0.3333, 0.4363], ["N", 0.8333, 0.6667, 0.4363], ["N", 0.8333, 0.1667, 0.4363], ["Ga", 0.0, 0.5, 0.3928], ["Ga", 0.1667, 0.8333, 0.3928], ["Ga", 0.0, 0.0, 0.3928], ["Ga", 0.1667, 0.3333, 0.3928], ["Ga", 0.3333, 0.6667, 0.3928], ["Ga", 0.3333, 0.1667, 0.3928], ["Ga", 0.5, 0.5, 0.3928], ["Ga", 0.6667, 0.8333, 0.3928], ["Ga", 0.5, 0.0, 0.3928], ["Ga", 0.6667, 0.3333, 0.3928], ["Ga", 0.8333, 0.6667, 0.3928], ["Ga", 0.8333, 0.1667, 0.3928], ["N", 0.1667, 0.6667, 0.3786], ["N", 0.3333, 1.0, 0.3786], ["N", 0.1667, 0.1667, 0.3786], ["N", 0.3333, 0.5, 0.3786], ["N", 0.5, 0.8333, 0.3786], ["N", 0.5, 0.3333, 0.3786], ["N", 0.6667, 0.6667, 0.3786], ["N", 0.8333, 1.0, 0.3786], ["N", 0.6667, 0.1667, 0.3786], ["N", 0.8333, 0.5, 0.3786], ["N", 0.0, 0.8333, 0.3786], ["N", 1.0, 0.3333, 0.3786], ["H", 0.3333, 1.0, 0.3559], ["H", 0.1667, 0.1667, 0.3559], ["H", 0.3333, 0.5, 0.3559], ["H", 0.5, 0.8333, 0.3559], ["H", 0.6667, 0.6667, 0.3559], ["H", 0.6667, 0.1667, 0.3559], ["H", 0.8333, 0.5, 0.3559], ["H", 0.0, 0.8333, 0.3559], ["H", 1.0, 0.3333, 0.3559], ["Ga", 0.0052, 0.508, 0.9994], ["Ga", 0.1662, 0.8375, 0.0061], ["Ga", 0.0029, 0.0046, 0.0027], ["Ga", 0.1658, 0.3367, 0.002], ["Ga", 0.3407, 0.6805, 0.0002], ["Ga", 0.3303, 0.1654, 0.9977], ["Ga", 0.4914, 0.4991, 0.9981], ["Ga", 0.6718, 0.8415, 0.0009], ["Ga", 0.5035, 0.0097, 0.9976], ["Ga", 0.664, 0.3398, 0.0023], ["Ga", 0.8325, 0.6691, 0.0012], ["Ga", 0.838, 0.1793, 0.9951], ["N", 0.1695, 0.6695, 0.0158], ["N", 0.3381, 0.0072, 0.0147], ["N", 0.1697, 0.1709, 0.0147], ["N", 0.3324, 0.5071, 0.0141], ["N", 0.5078, 0.8457, 0.0144], ["N", 0.4931, 0.3353, 0.0138], ["N", 0.6614, 0.6663, 0.0128], ["N", 0.8369, 0.012, 0.0132], ["N", 0.6718, 0.1746, 0.013], ["N", 0.836, 0.5046, 0.0142], ["N", 0.9952, 0.8341, 0.0167], ["N", 0.9996, 0.3387, 0.0137], ["Ga", 0.167, 0.6655, 0.0585], ["Ga", 0.336, 0.0026, 0.0579], ["Ga", 0.1681, 0.1673, 0.058], ["Ga", 0.3337, 0.5014, 0.0576], ["Ga", 0.5009, 0.8353, 0.0576], ["Ga", 0.498, 0.3334, 0.0575], ["Ga", 0.6652, 0.666, 0.0573], ["Ga", 0.8336, 0.0027, 0.0573], ["Ga", 0.668, 0.167, 0.0569], ["Ga", 0.8345, 0.5008, 0.0579], ["Ga", 0.9986, 0.8331, 0.0593], ["Ga", 0.9987, 0.3332, 0.0573], ["N", 0.0, 0.5, 0.072], ["N", 0.1667, 0.8333, 0.072], ["N", 0.0, 0.0, 0.072], ["N", 0.1667, 0.3333, 0.072], ["N", 0.3333, 0.6667, 0.072], ["N", 0.3333, 0.1667, 0.072], ["N", 0.5, 0.5, 0.072], ["N", 0.6667, 0.8333, 0.072], ["N", 0.5, 0.0, 0.072], ["N", 0.6667, 0.3333, 0.072], ["N", 0.8333, 0.6667, 0.072], ["N", 0.8333, 0.1667, 0.072], ["Ga", 0.0, 0.5, 0.1155], ["Ga", 0.1667, 0.8333, 0.1155], ["Ga", 0.0, 0.0, 0.1155], ["Ga", 0.1667, 0.3333, 0.1155], ["Ga", 0.3333, 0.6667, 0.1155], ["Ga", 0.3333, 0.1667, 0.1155], ["Ga", 0.5, 0.5, 0.1155], ["Ga", 0.6667, 0.8333, 0.1155], ["Ga", 0.5, 0.0, 0.1155], ["Ga", 0.6667, 0.3333, 0.1155], ["Ga", 0.8333, 0.6667, 0.1155], ["Ga", 0.8333, 0.1667, 0.1155], ["N", 0.1667, 0.6667, 0.1297], ["N", 0.3333, 1.0, 0.1297], ["N", 0.1667, 0.1667, 0.1297], ["N", 0.3333, 0.5, 0.1297], ["N", 0.5, 0.8333, 0.1297], ["N", 0.5, 0.3333, 0.1297], ["N", 0.6667, 0.6667, 0.1297], ["N", 0.8333, 1.0, 0.1297], ["N", 0.6667, 0.1667, 0.1297], ["N", 0.8333, 0.5, 0.1297], ["N", 0.0, 0.8333, 0.1297], ["N", 1.0, 0.3333, 0.1297], ["Ga", 0.1667, 0.6667, 0.1732], ["Ga", 0.3333, 1.0, 0.1732], ["Ga", 0.1667, 0.1667, 0.1732], ["Ga", 0.3333, 0.5, 0.1732], ["Ga", 0.5, 0.8333, 0.1732], ["Ga", 0.5, 0.3333, 0.1732], ["Ga", 0.6667, 0.6667, 0.1732], ["Ga", 0.8333, 1.0, 0.1732], ["Ga", 0.6667, 0.1667, 0.1732], ["Ga", 0.8333, 0.5, 0.1732], ["Ga", 0.0, 0.8333, 0.1732], ["Ga", 1.0, 0.3333, 0.1732], ["N", 0.0, 0.5, 0.1875], ["N", 0.1667, 0.8333, 0.1875], ["N", 0.0, 0.0, 0.1875], ["N", 0.1667, 0.3333, 0.1875], ["N", 0.3333, 0.6667, 0.1875], ["N", 0.3333, 0.1667, 0.1875], ["N", 0.5, 0.5, 0.1875], ["N", 0.6667, 0.8333, 0.1875], ["N", 0.5, 0.0, 0.1875], ["N", 0.6667, 0.3333, 0.1875], ["N", 0.8333, 0.6667, 0.1875], ["N", 0.8333, 0.1667, 0.1875], ["Ga", 0.0, 0.5, 0.231], ["Ga", 0.1667, 0.8333, 0.231], ["Ga", 0.0, 0.0, 0.231], ["Ga", 0.1667, 0.3333, 0.231], ["Ga", 0.3333, 0.6667, 0.231], ["Ga", 0.3333, 0.1667, 0.231], ["Ga", 0.5, 0.5, 0.231], ["Ga", 0.6667, 0.8333, 0.231], ["Ga", 0.5, 0.0, 0.231], ["Ga", 0.6667, 0.3333, 0.231], ["Ga", 0.8333, 0.6667, 0.231], ["Ga", 0.8333, 0.1667, 0.231], ["N", 0.1667, 0.6667, 0.2452], ["N", 0.3333, 1.0, 0.2452], ["N", 0.1667, 0.1667, 0.2452], ["N", 0.3333, 0.5, 0.2452], ["N", 0.5, 0.8333, 0.2452], ["N", 0.5, 0.3333, 0.2452], ["N", 0.6667, 0.6667, 0.2452], ["N", 0.8333, 1.0, 0.2452], ["N", 0.6667, 0.1667, 0.2452], ["N", 0.8333, 0.5, 0.2452], ["N", 0.0, 0.8333, 0.2452], ["N", 1.0, 0.3333, 0.2452], ["H", 0.3333, 1.0, 0.2679], ["H", 0.1667, 0.1667, 0.2679], ["H", 0.3333, 0.5, 0.2679], ["H", 0.5, 0.8333, 0.2679], ["H", 0.6667, 0.6667, 0.2679], ["H", 0.6667, 0.1667, 0.2679], ["H", 0.8333, 0.5, 0.2679], ["H", 0.0, 0.8333, 0.2679], ["H", 1.0, 0.3333, 0.2679], ["O", 0.992, 0.3171, 0.9025], ["O", 0.2053, 0.3203, 0.6653], ["Hf", 0.3945, 0.4874, 0.8206], ["O", 0.5734, 0.844, 0.8241], ["N", 0.0493, 0.4302, 0.7558], ["Hf", 0.0489, 0.1379, 0.8177], ["Hf", 0.8835, 0.4628, 0.7481], ["O", 0.738, 0.138, 0.8563], ["O", 0.2323, 0.7847, 0.7081], ["O", 0.4759, 0.0751, 0.7169], ["Hf", 0.1496, 0.9543, 0.9344], ["N", 0.7662, 0.2593, 0.7337], ["O", 0.4401, 0.3188, 0.833], ["O", 0.8894, 0.1765, 0.7997], ["Hf", 0.5771, 0.1453, 0.7565], ["Hf", 0.5269, 0.2032, 0.935], ["Al", 0.7111, 0.806, 0.8146], ["Hf", 0.6633, 0.1386, 0.6911], ["O", 0.0026, 0.9716, 0.9625], ["O", 0.9996, 0.5529, 0.6917], ["O", 0.177, 0.8528, 0.6617], ["O", 0.7009, 0.8556, 0.9588], ["O", 0.0581, 0.0975, 0.8672], ["O", 0.2171, 0.5201, 0.9184], ["O", 0.0523, 0.8991, 0.7691], ["O", 0.5243, 0.6953, 0.9146], ["Al", 0.8095, 0.4785, 0.6823], ["N", 0.6977, 0.9868, 0.7175], ["Hf", 0.9293, 0.8958, 0.8692], ["O", 0.6099, 0.6138, 0.8205], ["O", 0.2004, 0.3308, 0.8411], ["N", 0.8669, 0.8224, 0.7118], ["Hf", 0.5825, 0.8346, 0.7454], ["O", 0.1791, 0.6477, 0.8663], ["Hf", 0.5288, 0.4422, 0.7405], ["N", 0.8509, 0.6499, 0.6643], ["Hf", 0.2657, 0.5426, 0.7603], ["O", 0.649, 0.3688, 0.9618], ["O", 0.1903, 0.9809, 0.7131], ["Hf", 0.7062, 0.4947, 0.8098], ["O", 0.3554, 0.3484, 0.7119], ["Hf", 0.2103, 0.849, 0.7508], ["O", 0.5119, 0.2872, 0.7665], ["Hf", 0.285, 0.2109, 0.8709], ["Al", 0.3333, 0.4751, 0.6847], ["Al", 0.8122, 0.206, 0.9138], ["N", 0.7225, 0.3113, 0.912], ["O", 0.1788, 0.7717, 0.7945], ["N", 0.3594, 0.7165, 0.9585], ["O", 0.1864, 0.7987, 0.916], ["Hf", 0.5518, 0.8891, 0.9342], ["O", 0.6387, 0.5323, 0.8879], ["O", 0.7172, 0.0221, 0.9074], ["Hf", 0.6066, 0.9454, 0.8641], ["Hf", 0.0593, 0.8495, 0.813], ["O", 0.7112, 0.827, 0.6638], ["O", 0.8334, 0.4213, 0.7903], ["O", 0.4977, 0.5343, 0.6652], ["O", 0.8243, 0.6707, 0.9586], ["Al", 0.1881, 0.6975, 0.9461], ["O", 0.9965, 0.6875, 0.739], ["N", 0.3988, 0.9628, 0.8376], ["O", 0.9061, 0.5819, 0.8973], ["O", 0.5629, 0.6482, 0.7255], ["Hf", 0.023, 0.7721, 0.693], ["Hf", 0.6865, 0.6548, 0.6889], ["Al", 0.6496, 0.3817, 0.8823], ["Hf", 0.967, 0.5926, 0.8561], ["O", 0.7468, 0.4089, 0.8487], ["N", 0.5276, 0.0396, 0.9554], ["N", 0.7038, 0.4953, 0.7129], ["O", 0.3285, 0.1336, 0.6669], ["O", 0.4524, 0.8899, 0.8944], ["N", 0.3166, 0.1582, 0.9536], ["Hf", 0.1656, 0.4555, 0.8741], ["Hf", 0.8589, 0.7645, 0.7541], ["O", 0.0179, 0.1487, 0.717], ["O", 0.1123, 0.2118, 0.7771], ["O", 0.4278, 0.4727, 0.9563], ["N", 0.0209, 0.5244, 0.9559], ["O", 0.0283, 0.0222, 0.6655], ["O", 0.7223, 0.8207, 0.7739], ["Hf", 0.2618, 0.8616, 0.8743], ["O", 0.2424, 0.032, 0.8938], ["N", 0.9045, 0.9229, 0.8225], ["O", 0.3134, 0.6083, 0.8067], ["O", 0.2572, 0.5265, 0.7142], ["Al", 0.8441, 0.8357, 0.9465], ["N", 0.7156, 0.3118, 0.665], ["Hf", 0.8133, 0.2758, 0.8238], ["O", 0.6158, 0.2022, 0.806], ["Al", 0.2909, 0.3047, 0.9423], ["O", 0.578, 0.9751, 0.7752], ["O", 0.1537, 0.3197, 0.9602], ["O", 0.7184, 0.5654, 0.7676], ["Al", 0.0527, 0.3793, 0.9399], ["O", 0.2046, 0.0775, 0.8222], ["O", 0.9934, 0.4176, 0.8464], ["Al", 0.569, 0.6383, 0.8817], ["Hf", 0.8501, 0.9905, 0.6913], ["O", 0.3992, 0.4721, 0.7735], ["O", 0.9428, 0.8676, 0.9137], ["O", 0.8741, 0.2285, 0.9537], ["Al", 0.3336, 0.9826, 0.6862], ["O", 0.1605, 0.8277, 0.9659], ["N", 0.3607, 0.7546, 0.7558], ["O", 0.4861, 0.9976, 0.6653], ["O", 0.3634, 0.0123, 0.7755], ["Al", 0.3812, 0.5876, 0.9369], ["Hf", 0.837, 0.5045, 0.9364], ["Hf", 0.9629, 0.2221, 0.7544], ["O", 0.4756, 0.2453, 0.8911], ["Al", 0.1871, 0.6166, 0.694], ["O", 0.3996, 0.5592, 0.8634], ["Hf", 0.3973, 0.8299, 0.801], ["Hf", 0.1947, 0.1631, 0.6941], ["N", 0.0656, 0.8194, 0.8589], ["Hf", 0.4119, 0.1303, 0.8129], ["O", 0.2686, 0.3177, 0.9037], ["O", 0.2818, 0.604, 0.6634], ["O", 0.8119, 0.1205, 0.6647], ["O", 0.7043, 0.8137, 0.8683], ["N", 0.8883, 0.655, 0.819]]}, "structure_after_r2scan": {"lattice_angstrom": [[9.567, 5.524, 0.0], [-9.567, 5.524, 0.0], [0.0, 0.0, 44.978]], "sites_fractional": [["Ga", 0.9987, 0.4961, 0.6182], ["Ga", 0.1681, 0.8356, 0.6214], ["Ga", 0.0055, 0.0006, 0.624], ["Ga", 0.1728, 0.3284, 0.6248], ["Ga", 0.3303, 0.6581, 0.6245], ["Ga", 0.3367, 0.1613, 0.6258], ["Ga", 0.5012, 0.4993, 0.6239], ["Ga", 0.6727, 0.8299, 0.6238], ["Ga", 0.4987, 0.9946, 0.6241], ["Ga", 0.671, 0.3243, 0.6258], ["Ga", 0.8377, 0.6644, 0.6229], ["Ga", 0.8297, 0.1597, 0.6246], ["N", 0.1668, 0.6648, 0.6094], ["N", 0.337, 0.999, 0.6085], ["N", 0.1726, 0.1646, 0.6096], ["N", 0.3336, 0.4955, 0.609], ["N", 0.5, 0.8261, 0.6114], ["N", 0.5036, 0.3308, 0.6118], ["N", 0.6687, 0.6622, 0.609], ["N", 0.8377, 0.9984, 0.6093], ["N", 0.6655, 0.1576, 0.6088], ["N", 0.8329, 0.4947, 0.6081], ["N", 0.0007, 0.8336, 0.6086], ["N", 0.0024, 0.3286, 0.6116], ["Ga", 0.1679, 0.6676, 0.5655], ["Ga", 0.3348, 0.0013, 0.5659], ["Ga", 0.1679, 0.1661, 0.5665], ["Ga", 0.3336, 0.4993, 0.5662], ["Ga", 0.5004, 0.8329, 0.567], ["Ga", 0.5004, 0.3327, 0.5675], ["Ga", 0.6666, 0.666, 0.5661], ["Ga", 0.8341, 0.9996, 0.5663], ["Ga", 0.6663, 0.1656, 0.5662], ["Ga", 0.8317, 0.4992, 0.5653], ["Ga", 0.9995, 0.8339, 0.5658], ["Ga", 0.0003, 0.3308, 0.5663], ["N", 0.0, 0.5, 0.5518], ["N", 0.1667, 0.8333, 0.5518], ["N", 0.0, 0.0, 0.5518], ["N", 0.1667, 0.3333, 0.5518], ["N", 0.3333, 0.6667, 0.5518], ["N", 0.3333, 0.1667, 0.5518], ["N", 0.5, 0.5, 0.5518], ["N", 0.6667, 0.8333, 0.5518], ["N", 0.5, 0.0, 0.5518], ["N", 0.6667, 0.3333, 0.5518], ["N", 0.8333, 0.6667, 0.5518], ["N", 0.8333, 0.1667, 0.5518], ["Ga", 0.0, 0.5, 0.5083], ["Ga", 0.1667, 0.8333, 0.5083], ["Ga", 0.0, 0.0, 0.5083], ["Ga", 0.1667, 0.3333, 0.5083], ["Ga", 0.3333, 0.6667, 0.5083], ["Ga", 0.3333, 0.1667, 0.5083], ["Ga", 0.5, 0.5, 0.5083], ["Ga", 0.6667, 0.8333, 0.5083], ["Ga", 0.5, 0.0, 0.5083], ["Ga", 0.6667, 0.3333, 0.5083], ["Ga", 0.8333, 0.6667, 0.5083], ["Ga", 0.8333, 0.1667, 0.5083], ["N", 0.1667, 0.6667, 0.4941], ["N", 0.3333, 1.0, 0.4941], ["N", 0.1667, 0.1667, 0.4941], ["N", 0.3333, 0.5, 0.4941], ["N", 0.5, 0.8333, 0.4941], ["N", 0.5, 0.3333, 0.4941], ["N", 0.6667, 0.6667, 0.4941], ["N", 0.8333, 1.0, 0.4941], ["N", 0.6667, 0.1667, 0.4941], ["N", 0.8333, 0.5, 0.4941], ["N", 0.0, 0.8333, 0.4941], ["N", 1.0, 0.3333, 0.4941], ["Ga", 0.1667, 0.6667, 0.4506], ["Ga", 0.3333, 1.0, 0.4506], ["Ga", 0.1667, 0.1667, 0.4506], ["Ga", 0.3333, 0.5, 0.4506], ["Ga", 0.5, 0.8333, 0.4506], ["Ga", 0.5, 0.3333, 0.4506], ["Ga", 0.6667, 0.6667, 0.4506], ["Ga", 0.8333, 1.0, 0.4506], ["Ga", 0.6667, 0.1667, 0.4506], ["Ga", 0.8333, 0.5, 0.4506], ["Ga", 0.0, 0.8333, 0.4506], ["Ga", 1.0, 0.3333, 0.4506], ["N", 0.0, 0.5, 0.4363], ["N", 0.1667, 0.8333, 0.4363], ["N", 0.0, 0.0, 0.4363], ["N", 0.1667, 0.3333, 0.4363], ["N", 0.3333, 0.6667, 0.4363], ["N", 0.3333, 0.1667, 0.4363], ["N", 0.5, 0.5, 0.4363], ["N", 0.6667, 0.8333, 0.4363], ["N", 0.5, 0.0, 0.4363], ["N", 0.6667, 0.3333, 0.4363], ["N", 0.8333, 0.6667, 0.4363], ["N", 0.8333, 0.1667, 0.4363], ["Ga", 0.0, 0.5, 0.3928], ["Ga", 0.1667, 0.8333, 0.3928], ["Ga", 0.0, 0.0, 0.3928], ["Ga", 0.1667, 0.3333, 0.3928], ["Ga", 0.3333, 0.6667, 0.3928], ["Ga", 0.3333, 0.1667, 0.3928], ["Ga", 0.5, 0.5, 0.3928], ["Ga", 0.6667, 0.8333, 0.3928], ["Ga", 0.5, 0.0, 0.3928], ["Ga", 0.6667, 0.3333, 0.3928], ["Ga", 0.8333, 0.6667, 0.3928], ["Ga", 0.8333, 0.1667, 0.3928], ["N", 0.1667, 0.6667, 0.3786], ["N", 0.3333, 1.0, 0.3786], ["N", 0.1667, 0.1667, 0.3786], ["N", 0.3333, 0.5, 0.3786], ["N", 0.5, 0.8333, 0.3786], ["N", 0.5, 0.3333, 0.3786], ["N", 0.6667, 0.6667, 0.3786], ["N", 0.8333, 1.0, 0.3786], ["N", 0.6667, 0.1667, 0.3786], ["N", 0.8333, 0.5, 0.3786], ["N", 0.0, 0.8333, 0.3786], ["N", 1.0, 0.3333, 0.3786], ["H", 0.3333, 1.0, 0.3559], ["H", 0.1667, 0.1667, 0.3559], ["H", 0.3333, 0.5, 0.3559], ["H", 0.5, 0.8333, 0.3559], ["H", 0.6667, 0.6667, 0.3559], ["H", 0.6667, 0.1667, 0.3559], ["H", 0.8333, 0.5, 0.3559], ["H", 0.0, 0.8333, 0.3559], ["H", 1.0, 0.3333, 0.3559], ["Ga", 0.0022, 0.506, 0.9991], ["Ga", 0.1636, 0.8359, 0.0059], ["Ga", 0.0001, 0.0031, 0.0025], ["Ga", 0.1627, 0.3348, 0.0018], ["Ga", 0.3374, 0.6786, 0.0002], ["Ga", 0.3272, 0.1633, 0.9974], ["Ga", 0.4883, 0.4968, 0.9979], ["Ga", 0.669, 0.8399, 0.0007], ["Ga", 0.5008, 0.0079, 0.9976], ["Ga", 0.6608, 0.3376, 0.0021], ["Ga", 0.83, 0.6678, 0.001], ["Ga", 0.8352, 0.1776, 0.9952], ["N", 0.1667, 0.6679, 0.0158], ["N", 0.3353, 0.0054, 0.0147], ["N", 0.1671, 0.1694, 0.0147], ["N", 0.3299, 0.5051, 0.0142], ["N", 0.5054, 0.8439, 0.0143], ["N", 0.4905, 0.3338, 0.0139], ["N", 0.6589, 0.6648, 0.0129], ["N", 0.8345, 0.0104, 0.0133], ["N", 0.6694, 0.1733, 0.0131], ["N", 0.8331, 0.5031, 0.014], ["N", 0.9928, 0.8329, 0.0167], ["N", 0.9972, 0.3372, 0.0138], ["Ga", 0.1667, 0.6654, 0.0584], ["Ga", 0.3357, 0.0025, 0.0578], ["Ga", 0.1678, 0.1672, 0.0579], ["Ga", 0.3334, 0.501, 0.0575], ["Ga", 0.5007, 0.8353, 0.0575], ["Ga", 0.4976, 0.3333, 0.0573], ["Ga", 0.6648, 0.6658, 0.0572], ["Ga", 0.8334, 0.0026, 0.0571], ["Ga", 0.6677, 0.1668, 0.0568], ["Ga", 0.8341, 0.5006, 0.0577], ["Ga", 0.9983, 0.8329, 0.0591], ["Ga", 0.9986, 0.3332, 0.0572], ["N", 0.0, 0.5, 0.072], ["N", 0.1667, 0.8333, 0.072], ["N", 0.0, 0.0, 0.072], ["N", 0.1667, 0.3333, 0.072], ["N", 0.3333, 0.6667, 0.072], ["N", 0.3333, 0.1667, 0.072], ["N", 0.5, 0.5, 0.072], ["N", 0.6667, 0.8333, 0.072], ["N", 0.5, 0.0, 0.072], ["N", 0.6667, 0.3333, 0.072], ["N", 0.8333, 0.6667, 0.072], ["N", 0.8333, 0.1667, 0.072], ["Ga", 0.0, 0.5, 0.1155], ["Ga", 0.1667, 0.8333, 0.1155], ["Ga", 0.0, 0.0, 0.1155], ["Ga", 0.1667, 0.3333, 0.1155], ["Ga", 0.3333, 0.6667, 0.1155], ["Ga", 0.3333, 0.1667, 0.1155], ["Ga", 0.5, 0.5, 0.1155], ["Ga", 0.6667, 0.8333, 0.1155], ["Ga", 0.5, 0.0, 0.1155], ["Ga", 0.6667, 0.3333, 0.1155], ["Ga", 0.8333, 0.6667, 0.1155], ["Ga", 0.8333, 0.1667, 0.1155], ["N", 0.1667, 0.6667, 0.1297], ["N", 0.3333, 1.0, 0.1297], ["N", 0.1667, 0.1667, 0.1297], ["N", 0.3333, 0.5, 0.1297], ["N", 0.5, 0.8333, 0.1297], ["N", 0.5, 0.3333, 0.1297], ["N", 0.6667, 0.6667, 0.1297], ["N", 0.8333, 1.0, 0.1297], ["N", 0.6667, 0.1667, 0.1297], ["N", 0.8333, 0.5, 0.1297], ["N", 0.0, 0.8333, 0.1297], ["N", 1.0, 0.3333, 0.1297], ["Ga", 0.1667, 0.6667, 0.1732], ["Ga", 0.3333, 1.0, 0.1732], ["Ga", 0.1667, 0.1667, 0.1732], ["Ga", 0.3333, 0.5, 0.1732], ["Ga", 0.5, 0.8333, 0.1732], ["Ga", 0.5, 0.3333, 0.1732], ["Ga", 0.6667, 0.6667, 0.1732], ["Ga", 0.8333, 1.0, 0.1732], ["Ga", 0.6667, 0.1667, 0.1732], ["Ga", 0.8333, 0.5, 0.1732], ["Ga", 0.0, 0.8333, 0.1732], ["Ga", 1.0, 0.3333, 0.1732], ["N", 0.0, 0.5, 0.1875], ["N", 0.1667, 0.8333, 0.1875], ["N", 0.0, 0.0, 0.1875], ["N", 0.1667, 0.3333, 0.1875], ["N", 0.3333, 0.6667, 0.1875], ["N", 0.3333, 0.1667, 0.1875], ["N", 0.5, 0.5, 0.1875], ["N", 0.6667, 0.8333, 0.1875], ["N", 0.5, 0.0, 0.1875], ["N", 0.6667, 0.3333, 0.1875], ["N", 0.8333, 0.6667, 0.1875], ["N", 0.8333, 0.1667, 0.1875], ["Ga", 0.0, 0.5, 0.231], ["Ga", 0.1667, 0.8333, 0.231], ["Ga", 0.0, 0.0, 0.231], ["Ga", 0.1667, 0.3333, 0.231], ["Ga", 0.3333, 0.6667, 0.231], ["Ga", 0.3333, 0.1667, 0.231], ["Ga", 0.5, 0.5, 0.231], ["Ga", 0.6667, 0.8333, 0.231], ["Ga", 0.5, 0.0, 0.231], ["Ga", 0.6667, 0.3333, 0.231], ["Ga", 0.8333, 0.6667, 0.231], ["Ga", 0.8333, 0.1667, 0.231], ["N", 0.1667, 0.6667, 0.2452], ["N", 0.3333, 1.0, 0.2452], ["N", 0.1667, 0.1667, 0.2452], ["N", 0.3333, 0.5, 0.2452], ["N", 0.5, 0.8333, 0.2452], ["N", 0.5, 0.3333, 0.2452], ["N", 0.6667, 0.6667, 0.2452], ["N", 0.8333, 1.0, 0.2452], ["N", 0.6667, 0.1667, 0.2452], ["N", 0.8333, 0.5, 0.2452], ["N", 0.0, 0.8333, 0.2452], ["N", 1.0, 0.3333, 0.2452], ["H", 0.3333, 1.0, 0.2679], ["H", 0.1667, 0.1667, 0.2679], ["H", 0.3333, 0.5, 0.2679], ["H", 0.5, 0.8333, 0.2679], ["H", 0.6667, 0.6667, 0.2679], ["H", 0.6667, 0.1667, 0.2679], ["H", 0.8333, 0.5, 0.2679], ["H", 0.0, 0.8333, 0.2679], ["H", 1.0, 0.3333, 0.2679], ["O", 0.9841, 0.3119, 0.9026], ["O", 0.2061, 0.3203, 0.6652], ["Hf", 0.3929, 0.4825, 0.8205], ["O", 0.57, 0.838, 0.8238], ["N", 0.0441, 0.429, 0.7549], ["Hf", 0.0439, 0.1331, 0.8173], ["Hf", 0.8741, 0.4597, 0.748], ["O", 0.7333, 0.1294, 0.8557], ["O", 0.2326, 0.7841, 0.7077], ["O", 0.4751, 0.0732, 0.717], ["Hf", 0.1421, 0.9484, 0.9341], ["N", 0.765, 0.2532, 0.734], ["O", 0.4377, 0.3157, 0.8323], ["O", 0.8854, 0.1721, 0.7996], ["Hf", 0.5747, 0.1414, 0.7572], ["Hf", 0.5196, 0.1974, 0.9347], ["Al", 0.7062, 0.801, 0.8137], ["Hf", 0.6628, 0.1377, 0.6913], ["O", 0.9965, 0.9675, 0.9626], ["O", 0.0029, 0.553, 0.6903], ["O", 0.1774, 0.8556, 0.6615], ["O", 0.6959, 0.8522, 0.9589], ["O", 0.0483, 0.0926, 0.8667], ["O", 0.2102, 0.5145, 0.9185], ["O", 0.0473, 0.8945, 0.7693], ["O", 0.5177, 0.6889, 0.9153], ["Al", 0.8123, 0.4782, 0.682], ["N", 0.6927, 0.9803, 0.7166], ["Hf", 0.9202, 0.8913, 0.8692], ["O", 0.6076, 0.6103, 0.8199], ["O", 0.1972, 0.3257, 0.8409], ["N", 0.8686, 0.821, 0.7112], ["Hf", 0.5781, 0.8303, 0.7448], ["O", 0.1733, 0.642, 0.8664], ["Hf", 0.5272, 0.4407, 0.7406], ["N", 0.8516, 0.6483, 0.6639], ["Hf", 0.2585, 0.536, 0.7607], ["O", 0.6416, 0.3621, 0.9617], ["O", 0.1899, 0.9805, 0.713], ["Hf", 0.6996, 0.4863, 0.8095], ["O", 0.3562, 0.3473, 0.7115], ["Hf", 0.2087, 0.8446, 0.7511], ["O", 0.5154, 0.2876, 0.7657], ["Hf", 0.2766, 0.2045, 0.8705], ["Al", 0.3341, 0.4737, 0.6849], ["Al", 0.8051, 0.2011, 0.9139], ["N", 0.7142, 0.3051, 0.9116], ["O", 0.1771, 0.7701, 0.795], ["N", 0.3525, 0.712, 0.9587], ["O", 0.18, 0.7937, 0.9161], ["Hf", 0.545, 0.8846, 0.9338], ["O", 0.6312, 0.525, 0.8884], ["O", 0.7091, 0.0182, 0.9076], ["Hf", 0.5963, 0.9393, 0.8635], ["Hf", 0.0503, 0.8396, 0.8132], ["O", 0.7138, 0.8248, 0.6633], ["O", 0.8233, 0.41, 0.7898], ["O", 0.4976, 0.533, 0.6649], ["O", 0.8193, 0.667, 0.9587], ["Al", 0.1811, 0.6929, 0.9461], ["O", 0.9956, 0.6851, 0.7386], ["N", 0.3999, 0.9557, 0.8385], ["O", 0.8997, 0.5767, 0.8979], ["O", 0.5633, 0.6453, 0.7248], ["Hf", 0.024, 0.7712, 0.6929], ["Hf", 0.6873, 0.6526, 0.6886], ["Al", 0.6407, 0.3742, 0.8819], ["Hf", 0.96, 0.5849, 0.8564], ["O", 0.7408, 0.4026, 0.8488], ["N", 0.5206, 0.0353, 0.9555], ["N", 0.707, 0.4945, 0.7127], ["O", 0.3283, 0.134, 0.667], ["O", 0.4446, 0.8827, 0.895], ["N", 0.3109, 0.154, 0.9536], ["Hf", 0.1598, 0.4495, 0.8739], ["Hf", 0.8567, 0.7622, 0.7535], ["O", 0.016, 0.1476, 0.7169], ["O", 0.1098, 0.2124, 0.7769], ["O", 0.42, 0.4672, 0.9565], ["N", 0.0147, 0.52, 0.9558], ["O", 0.0284, 0.0238, 0.6652], ["O", 0.7178, 0.8158, 0.7732], ["Hf", 0.2532, 0.8542, 0.8743], ["O", 0.2319, 0.0257, 0.8937], ["N", 0.8978, 0.9154, 0.8223], ["O", 0.3091, 0.6022, 0.8066], ["O", 0.2595, 0.5261, 0.7144], ["Al", 0.8384, 0.8317, 0.9464], ["N", 0.7191, 0.3113, 0.6647], ["Hf", 0.8083, 0.2697, 0.8238], ["O", 0.609, 0.1943, 0.8062], ["Al", 0.2834, 0.2995, 0.9421], ["O", 0.5731, 0.9682, 0.7747], ["O", 0.1469, 0.3151, 0.9602], ["O", 0.7185, 0.5629, 0.7675], ["Al", 0.0464, 0.3749, 0.9396], ["O", 0.2003, 0.0723, 0.8232], ["O", 0.9885, 0.4109, 0.8462], ["Al", 0.5633, 0.6334, 0.8824], ["Hf", 0.8499, 0.9887, 0.6915], ["O", 0.3989, 0.4701, 0.7733], ["O", 0.9364, 0.8634, 0.9137], ["O", 0.8681, 0.2254, 0.9539], ["Al", 0.333, 0.9824, 0.6866], ["O", 0.1536, 0.8231, 0.9659], ["N", 0.3523, 0.7487, 0.756], ["O", 0.4849, 0.9982, 0.6652], ["O", 0.3604, 0.0103, 0.7758], ["Al", 0.3735, 0.5825, 0.9371], ["Hf", 0.8292, 0.4985, 0.9363], ["Hf", 0.9578, 0.221, 0.7542], ["O", 0.4671, 0.2371, 0.8902], ["Al", 0.1885, 0.6154, 0.6942], ["O", 0.3961, 0.5545, 0.8634], ["Hf", 0.3927, 0.8213, 0.8013], ["Hf", 0.1929, 0.1615, 0.6945], ["N", 0.0571, 0.8116, 0.8591], ["Hf", 0.4063, 0.121, 0.814], ["O", 0.2589, 0.3103, 0.9036], ["O", 0.2833, 0.6035, 0.6634], ["O", 0.8097, 0.1175, 0.6646], ["O", 0.6965, 0.808, 0.8693], ["N", 0.8847, 0.644, 0.8188]]}, "definitions": "The barrier for holes is the channel's valence edge less the insulator's, and that for electrons is the insulator's conduction edge less the channel's. By our own rule, the glass's valence edge passes over one filled level for every 20 anions, which in oxides usually puts it 0.2 to 0.7 eV under the highest, and with nitrogen can put it further. Its conduction edge passes over up to as many empty levels that are spread over fewer than ten atoms.", "run_times": ["r²SCAN and HSE06 on the channel's crystal (4 atoms): 11 s on 16 vCPUs (Intel Xeon).", "melt, quench and vibrations of the glass with PET-MAD, 6 runs (107 atoms): 1,385 to 3,462 s each on 4 vCPUs (AMD EPYC, Intel Xeon).", "r²SCAN relaxation of the glass in the DFT code, 6 runs (107 atoms): 176 to 462 s each on 16 vCPUs (AMD EPYC, Intel Xeon).", "levels of the glass in the DFT code, once with HSE06 and twice with dielectric-dependent PBE0, 6 runs (107 atoms): 370 to 725 s each on 16 vCPUs (AMD EPYC, Intel Xeon).", "melt and quench of the insulator on the channel with PET-MAD, 10 runs (291 atoms): 1,362 to 1,567 s each on 16 vCPUs (AMD EPYC).", "r²SCAN relaxation of the stack in the DFT code, 10 runs (381 atoms): 504 to 1,273 s each on 16 vCPUs (Intel Xeon)."]}